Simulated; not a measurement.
{"material": "amorphous Zr₇₅Ti₁₈Si₇", "nominal_atomic_percent": {"Si": 7.0, "Ti": 18.0, "Zr": 75.0}, "how_its_cells_were_made": "The learned potential PET-MAD-S 1.6 cooled 6 melts of about 100 atoms (starting temperature 2200 to 2500 K) at 25 to 76 K/ps, with its pressure corrected to DFT's, to 45% of their starting temperature, and then to 300 K in a few ps. VASP, in r²SCAN at one k-point, without spin, then relaxed each glass's atoms and volume at 0 K. So fast a quench leaves more disorder than a real glass has, and the composition may really crystallise or unmix.", "cell": "Number 4 of 6. One cell's values scatter about the glass's.", "atoms_in_the_cell": {"Si": 7, "Ti": 18, "Zr": 75}, "structure": {"method": "A learned potential's quench, relaxed in r²SCAN by VASP.", "cubic_cell_side_angstrom": 12.916, "positions_angstrom": {"Si": [[3.48, 0.56, 5.35], [1.7, 12.56, 10.69], [11.54, 1.42, 0.2], [0.41, 10.72, 4.03], [4.28, 2.15, 9.09], [4.13, 5.36, 6.46], [9.98, 5.03, 12.53]], "Ti": [[2.58, 1.57, 3.19], [11.74, 9.48, 5.64], [8.36, 1.15, 8.14], [6.65, 0.48, 12.63], [0.24, 2.43, 7.3], [4.5, 11.11, 5.89], [0.32, 12.54, 8.32], [6.94, 8.64, 6.3], [0.34, 4.93, 8.98], [1.61, 6.78, 1.34], [8.74, 7.29, 12.06], [1.3, 9.51, 1.9], [5.58, 6.99, 7.85], [1.57, 10.45, 6.69], [3.79, 3.16, 11.65], [3.56, 0.36, 1.19], [2.42, 11.32, 0.05], [2.69, 8.59, 12.47]], "Zr": [[5.26, 2.64, 1.24], [4.14, 7.8, 10.06], [6.51, 2.64, 10.79], [5.45, 0.42, 3.44], [8.07, 12.67, 2.05], [10.11, 6.86, 5.27], [7.44, 11.29, 7.09], [6.86, 7.76, 3.13], [3.91, 8.28, 2.19], [8.75, 9.39, 1.46], [9.04, 2.64, 0.57], [1.38, 8.26, 4.65], [6.47, 10.57, 3.99], [3.08, 12.73, 8.06], [0.75, 0.12, 5.36], [12.05, 12.55, 11.09], [1.4, 1.68, 12.73], [0.72, 5.19, 6.21], [6.91, 5.69, 5.27], [10.65, 11.86, 6.85], [8.3, 3.25, 6.18], [2.48, 4.01, 1.61], [11.81, 7.01, 0.14], [4.09, 5.85, 12.6], [5.23, 5.41, 2.48], [10.97, 1.52, 8.85], [6.19, 7.97, 12.86], [3.35, 4.93, 9.23], [1.58, 2.18, 9.79], [7.66, 3.23, 3.12], [7.15, 4.88, 0.15], [6.43, 5.78, 10.43], [9.06, 9.49, 4.62], [0.39, 12.61, 1.98], [0.89, 7.36, 10.41], [10.91, 1.72, 5.88], [11.48, 8.98, 2.55], [11.69, 3.34, 11.14], [10.85, 4.52, 7.55], [9.36, 11.58, 9.55], [2.67, 5.6, 4.1], [4.46, 8.02, 5.21], [8.26, 0.4, 4.87], [4.87, 3.27, 4.53], [2.48, 7.51, 7.55], [4.92, 10.36, 11.25], [7.75, 10.76, 12.15], [2.9, 2.85, 6.74], [1.37, 4.76, 11.86], [6.38, 12.65, 9.57], [10.48, 11.81, 0.58], [5.38, 10.97, 1.19], [12.52, 6.2, 3.35], [2.98, 11.36, 3.47], [8.34, 6.27, 8.0], [12.36, 7.37, 7.45], [10.76, 11.68, 3.73], [5.78, 1.1, 6.78], [6.06, 3.98, 7.9], [10.31, 9.35, 11.39], [8.92, 3.93, 10.09], [2.05, 10.07, 9.83], [9.28, 1.0, 11.22], [10.77, 6.47, 10.1], [12.09, 3.93, 1.3], [10.71, 1.4, 2.85], [4.77, 9.94, 8.12], [0.06, 9.89, 12.33], [10.55, 4.13, 4.25], [4.13, 0.38, 11.24], [0.48, 3.05, 4.22], [12.15, 10.03, 8.88], [9.39, 6.19, 2.1], [9.77, 8.91, 7.8], [7.33, 8.89, 9.61]]}}, "density": {"method": "The volume that VASP's r²SCAN gave after the learned potential's quench.", "known_error": "Against 31 measured amorphous metals it was 3% high on average, and its root-mean-square error in a change was 9%.", "g_per_cm3": 6.09}, "resistivity": {"method": "Calculated by the Kubo–Greenwood formula, in r²SCAN without spin, by our plane-wave PAW DFT code, at 500 eV on a shifted 3×3×3 mesh. The formula's delta function is broadened to a half-width of 0.1 eV at 1/e of its height. The conductivity is averaged over the axes. The structure is VASP's relaxed one, with no thermal motion, so the temperature enters only by the Fermi function. Spin–orbit coupling, localisation beyond the cell, and a real sample's impurities, voids and surfaces are left out.", "known_error": "It narrowly missed our bar on 93 measured amorphous metals with under 40% of Mn, Fe and Co. It was about 10% low on average, and the root-mean-square error of the logarithm was 26% (32% among films), against 53% for one constant. By a split made afterwards, the 71 that are based on transition metals give 21% against 28%, with 83% of clearly different pairs in the right order, where our bar is 85%. All ten that measure over 300 µΩ cm came out at 0.4 to 0.7 of that. Only one of the 93 held nitrogen, and none was a boride or phosphide of an early transition metal.", "cautions": ["Some of these results are doubtful; see the notes after them."], "at_300_k_microohm_cm": 164.0, "at_other_broadenings_microohm_cm": {"0.05 eV": 171.0, "0.2 eV": 158.0, "0.4 eV": 152.0}, "notes_on_the_results": {"cautions": ["In this cell, Bragg reflections are stronger than in most of our glasses, and such partial order can lower the resistivity.", "In this cell, the program found no broadening at which the conductivity is level at 300 K.", "Among the checked alloys that were calculated at 100 to 200 µΩ cm, one constant did as well as this method (22%), so a small difference from another such alloy may not be real."]}}, "density_of_states": {"method": "Our sums over the same levels, in r²SCAN without spin, by our plane-wave PAW DFT code, each broadened by exp(−x²/s²) with s = 0.15 eV, and counting both spins.", "known_error": "It wasn't checked against measurements. A measured Sommerfeld coefficient is larger than the bare one, by the electrons' coupling to vibrations and spins.", "at_the_fermi_level_per_ev_and_atom": 1.1}, "run_times": ["r²SCAN ground state and Kubo–Greenwood sums in our DFT code (100 atoms): 414 s on 16 vCPUs (AMD EPYC)."]}